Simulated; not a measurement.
{"formula": "LaAg2Sb2", "space_group": "Cmcm", "property": "relaxed structure and formation energy", "method": {"name": "r²SCAN+rVV10", "program": "dft"}, "notes": ["A learned potential took the relaxation's first steps, and DFT finished it. No distortion of lower symmetry was looked for, except any that an order of spins or orbitals brings, so the crystal may be unstable against one.", "The values with spin–orbit coupling rest on a further run, with no atom moved. All the others leave it out.", "The hull is built from a list of measured and predicted phases of these elements, in the same method. Most of those were relaxed by a learned potential and then loosely by DFT, which in a few left the potential's cell as it was.", "In our tests the cohesive energies of 22 transition metals missed by 0.4 eV per atom on average, and a compound carries its elements' errors in proportion.", "The states at the Fermi level are averaged over about 0.1 eV.", "A label such as Ag1 counts that element's sites, in the structure's order.", "The formation energy is relative to double hcp La, fcc Ag and rhombohedral Sb.", "Our list of phases has no other structure of this formula, so none was compared."], "structure": {"cell": {"a": 4.439, "b": 25.061, "c": 4.412}, "sites": [["La", "4c", 0, 0.1485, 0.25], ["Ag", "4c", 0, 0.5358, 0.25], ["Ag", "4c", 0, 0.9636, 0.25], ["Sb", "4c", 0, 0.3924, 0.25], ["Sb", "4c", 0, 0.7502, 0.25]], "relaxed_in": "r²SCAN+rVV10", "before_relaxation": {"source": "a calculated one from the Alexandria database", "space_group": "Cmcm", "cell": {"a": 4.498, "b": 24.974, "c": 4.467}, "sites": [["La", "4c", 0, 0.1485, 0.25], ["Ag", "4c", 0, 0.5372, 0.25], ["Ag", "4c", 0, 0.9623, 0.25], ["Sb", "4c", 0, 0.3899, 0.25], ["Sb", "4c", 0, 0.7502, 0.25]]}}, "values": {"formation_energy_eV_per_atom": -0.649, "energy_above_hull_meV_per_atom": 39, "cohesive_energy_eV_per_atom": 3.88, "band_gap_eV": 0.0, "states_at_fermi_level_per_eV_per_atom": 0.31, "unenhanced_sommerfeld_coefficient_mJ_per_K2_per_mol_of_atoms": 0.73, "density_g_per_cm3": 8.09, "volume_Å3_per_atom": 24.54, "magnetic_order": "none", "formation_energy_with_spin_orbit_eV_per_atom": -0.651, "band_gap_with_spin_orbit_eV": 0.0, "states_at_fermi_level_with_spin_orbit_per_eV_per_atom": 0.31, "dimensions_of_bonding": 3, "is_polar": false, "nearest_neighbours_Å": {"Ag–Ag": 2.84, "Ag–Sb": 2.85, "Sb–Sb": 3.13, "La–Sb": 3.29}, "neighbours": {"La": "8 Sb (4 at 3.29, 2 at 3.36 and 2 at 3.38 Å) and 4 Ag (2 at 3.57 and 2 at 3.59 Å) [distorted cuboctahedron]", "Ag1": "8 Ag (2 at 2.84, 2 at 2.86 and 4 at 3.13 Å), 2 Sb at 2.85 Å and 2 La at 3.59 Å", "Ag2": "2 Sb at 2.85 Å, 8 Ag (4 at 2.86 and 4 at 3.13 Å) and 2 La at 3.57 Å", "Sb1": "4 Ag at 2.85 Å and 4 La at 3.29 Å", "Sb2": "4 Sb at 3.13 Å and 4 La (2 at 3.36 and 2 at 3.38 Å)"}, "lowest_mixture_of_other_formulas": [{"formula": "LaAgSb2", "space_group": "P4/nmm", "share_of_atoms": 0.8, "formation_energy_eV_per_atom": -0.86, "structure_is_from": "the Materials Project"}, {"formula": "Ag", "share_of_atoms": 0.2}], "energy_above_that_mixture_meV_per_atom": 39}, "notes_on_the_results": {"notes": ["The relaxed crystal is itself among the listed phases, one from Alexandria.", "No lower state came from starting with parallel spins."], "on_the_method": {"known_error": "On compounds with a large volume per atom in our tests, it missed measured formation enthalpies by 0.06 eV per atom and volumes by 1.7% on average. Its competing phases and elements may have used any of our builds. Put on one zero, their energies agreed within 0.13 meV per atom in nine of ten, but about one magnetic run in fifty ended in another state."}}, "run_times": {"relaxation_and_ground_state": ["The learned potential PET-MAD, first guess at the structure, which DFT may not use (10 atoms): 11 s on 4 vCPUs (Intel Xeon).", "r²SCAN+rVV10 single point, 4 runs (10 atoms): from 15 s (128 k-points, light settings) to 28 s (128 k-points, spin-polarised, light settings) on 4 vCPUs (AMD EPYC), summing to 81 s.", "r²SCAN+rVV10 single point (10 atoms, 384 k-points): 8 s on 16 vCPUs (AMD EPYC).", "r²SCAN+rVV10 relaxation, 2 runs (10 atoms): 12 s (144 k-points, 5 steps) and 25 s (384 k-points, 6 steps) on 16 vCPUs (AMD EPYC).", "r²SCAN+rVV10 single point with band energies (10 atoms, 243 k-points, bands at 182 k-points): 13 s on 16 vCPUs (AMD EPYC).", "r²SCAN+rVV10 single point with density of states (10 atoms, 100 k-points, 800-point k-mesh for the density of states): 14 s on 16 vCPUs (AMD EPYC).", "r²SCAN+rVV10+SOC single point with density of states (10 atoms, 100 k-points, 800-point k-mesh for the density of states): 31 s on 16 vCPUs (AMD EPYC).", "Together these used 34 vCPU-minutes."]}}